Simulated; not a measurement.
{"formula": "La2FeGeO6", "space_group": "P-1", "property": "Bader charges", "method": {"name": "r²SCAN+U (U = 2.5 eV on Fe), with Bader's analysis of the density", "program": "our DFT code", "known_error": "In our tests on over 100 crystals, our DFT code's and VASP's mean charges of an element differed by 0.01 e in the median, and by about 0.3 e at most, in perchlorates, where our DFT code's match a calculation with all the electrons."}, "notes": ["A Bader charge is not an oxidation state: in a salt it's usually smaller, and in an alloy it also counts how the atoms share the space.", "Our own script averages the atoms' charges, and gives any maximum of the density on a bond between two like atoms of a non-metal or metalloid to those atoms.", "The remaining notes are on the crystal's structure and ground state.", "In our tests on oxides, the gap in r²SCAN with a U missed measured ones by 0.5 eV on average, and was about as often too wide as too narrow.", "r²SCAN+U can choose the wrong magnetic order, or give one to a crystal that really has none.", "With a U, an order of the d orbitals can distort a crystal far more than it really does."], "caution": "The crystal's structure or ground state is in some doubt; see the notes after the results.", "structure": {"cell": {"a": 5.465, "b": 5.482, "c": 5.528, "alpha": 61.04, "beta": 61.32, "gamma": 62.14}, "sites": [["La", "2i", 0.2471, 0.254, 0.2508], ["Fe", "1a", 0, 0, 0], ["Ge", "1h", 0.5, 0.5, 0.5], ["O", "2i", 0.1965, 0.3205, 0.7311], ["O", "2i", 0.2572, 0.8053, 0.6619], ["O", "2i", 0.3405, 0.7145, 0.1913]], "relaxed_in": "r²SCAN+U (U = 2.5 eV on Fe)", "starting_structure": "a calculated one from the Alexandria database"}, "values": {"mean_charges_e": {"La": 2.15, "Fe": 1.46, "Ge": 2.51, "O": -1.38}, "mean_basin_volumes_Å3": {"La": 17.6, "Fe": 8.8, "Ge": 5.9, "O": 11.9}}, "ground_state": {"method": "r²SCAN+U", "program": "our DFT code", "energy_above_hull_meV_per_atom": 8, "magnetic_order": "antiferromagnetic"}, "notes_on_the_results": {"notes": ["The remaining notes are on the crystal's structure and ground state.", "The crystal's relaxation began in space group R-3 with 10 atoms in the primitive cell, and didn't keep that symmetry.", "The lowest calculated mixture of competing phases rests on the fitted energy of Fe, with which that metal's compounds are usually off by 0.1 eV for each of its atoms, and seldom by over 0.3. Alloys and other metal-rich compounds of Fe are left out in r²SCAN+U, and one of them might lower the mixture."]}, "run_times": {"this_property": ["Our DFT code, r²SCAN+U single point with Bader charges (20 atoms, 196 k-points, spin-polarised): 66 s on 16 vCPUs (AMD EPYC)."]}}